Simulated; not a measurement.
{"step": "Co(CH3CH(CH2)NC(CH3)NCH(CH3)CH3)(iPr-amd)* → Co(iPr-amd)* + CH3CH(CH2)NC(CH3)NCH(CH3)CH3*", "abbreviations": {"iPr-amd": "N,N'-diisopropylacetamidinate, C8H17N2"}, "face": "CoSi(100)", "about": "Part of a network of reactions for the thermal atomic layer deposition of CoSi on itself. The slab was cut from the crystal at rev-vdW-DF2's lattice (a = 4.419 Å), and is 7.5 Å thick, with its lowest 50% of atoms held and Co and Si outermost. In rev-vdW-DF2 it had the lowest surface energy, by only 1 to 3%, of 29 endings of 6 low-index faces that aren't polar, each in its smallest cell, at chemical potentials midway between those of the film's equilibria with its two neighbouring solids. In rev-vdW-DF2's tests of this slab with Cl, CO and an adatom, a finer k-mesh than the energies' moved an energy of adsorption by up to 0.008 eV (0.5%), a wider cell (where the site was the same) by 0.005 eV (0.3%), and more held layers by 0.01 eV (0.7%), where the percentages are of those energies' mean size. The clean slab has no moment in rev-vdW-DF2, but r²SCAN+rVV10 has a magnetic state that is 20 meV an atom lower, which isn't used.", "method": "Plane-wave PAW DFT in our DFT code. rev-vdW-DF2 made the structures and vibrations, from starts that learned potentials proposed, and r²SCAN+rVV10, optB88-vdW and RPBE are single points on those structures. optB88-vdW is close kin to rev-vdW-DF2, so their agreement shows little, and RPBE has no dispersion, so it binds large fragments too weakly. A star marks what is adsorbed. Each fragment is alone in its cell on a clean face, where a film that grows is crowded and rough. Energies are electronic, with no zero-point energy unless they say so. The slab is Co64Si64, with its lowest 64 atoms held, in a cell of 1.56 nm² by 27.5 Å, with a dipole correction. Its k-mesh is 2×2 shifted for structures and 2×2 shifted for energies, which are extrapolated from a Gaussian smearing of 0.2 eV. Each energy had a search for lower electronic states. rev-vdW-DF2's also tested for a magnet, and the other methods have spin only where it found one. Wavenumbers are with the slab held still, so by the reduced mass the stretch of a bond to one of its atoms is too low, by up to about half where that atom is much the lighter. Reactants and products are each at their lowest found, and apart, from runs that aren't among those timed here. Atoms count as bonded within 1.22 times the sum of their covalent radii plus 0.1 Å, and hollows of different stacking aren't told apart.", "search": "The learned potential PET-MAD began 32 scans, and refined the lowest, which it also tried at 24 other places. Another learned potential climbed from 32 copies of the lowest tops. A second search began from a low pose of Co(CH3CH(CH2)NC(CH3)NCH(CH3)CH3)(iPr-amd)* that DFT had relaxed. DFT tried 4 of the lowest paths, and a lower one may exist. Moves between sites and conformers are taken to be faster than the step. One calculator jumped between all these structures, which is the likely cause of any warning on its trajectory's energy.", "known_errors": ["Against 15 barriers of small molecules on Ru, Rh, Ir and NiAl, derived from measurements (three are those of functionals that match molecular beams, one of them RPBE), the mean absolute error was 0.41 eV (46% of the mean size) in rev-vdW-DF2, 0.50 (55%) in r²SCAN+rVV10, 0.35 (39%) in optB88-vdW and 0.16 (18%) in RPBE. On average rev-vdW-DF2 put the 7 from the gas 0.56 eV (77%) too low, the 5 splittings on the surface 0.29 eV (31%) too low and the 3 recombinations 0.28 eV (22%) too high. In rev-vdW-DF2, 29 differences between them of over 0.2 eV (0.87 on average) were 58% off, and 86% had the right sign. So rev-vdW-DF2 missed our pass mark (0.2 eV and 25%, with differences under 50% off and 85% right in sign). RPBE met it. Trends between faces are barely tested. No measured case had a halogen, a precursor or a large ligand, or was on Mo or a silicide.", "In all 26 whole reactions that were checked against tabulated enthalpies (of metal halides, carbonyls and RuO₄), all four methods put the way from the gaseous precursor to the film too far uphill, by a mean 1.6 to 1.9 eV a molecule (47% to 57% of the mean size). Their spread doesn't show this error, and how it's shared among the steps is unknown.", "A random 162 steps were searched again on PET-MAD alone, about three times as hard and from another seed. In rev-vdW-DF2 its top was over 0.1 eV lower (about 14% of a typical barrier) in 24, and that much higher in 11. Only 10 of the lower ones were converged saddles that lead to the products, and those were at most 0.5 eV lower.", "As a test of the program alone, VASP made r²SCAN+rVV10 single points on the same structures for 1099 steps of smaller fragments without spin. Its barriers differed from our DFT code's by a mean 0.004 eV (0.6% of their mean size), and by at most 0.03."], "outcome": "In DFT a rough band between a minimum of the reactants and one of the products showed no saddle above both, so the top is the highest minimum on it.", "top_above_the_reactants_eV": {"optB88-vdW": 0.76, "RPBE": 0.72}, "reaction_energy_eV": {"rev-vdW-DF2": -0.63, "r²SCAN+rVV10": -0.58, "optB88-vdW": -0.58, "RPBE": -1.25, "range": "0.67 eV, 88% of their mean size (0.05 eV without RPBE)", "signs": "agree"}, "rates": {"about": "By transition-state theory, at kT/h over the highest in free energy of the top and the two sides, with no tunnelling, diffusion or count of equivalent paths. Where two fragments meet, a constant is per site, and is to be multiplied by both coverages. The adsorbate's atoms vibrate harmonically on a rigid slab, with imaginary modes and those under 50 cm⁻¹ raised to that, which understates the entropy of what is loosely bound.", "°C": [200, 300, 400], "forward": {"rev-vdW-DF2_zero_point_change_to_the_top_eV": 0.02, "rev-vdW-DF2_prefactor_over_the_top_at_300_°C_per_s": "8.9e+13", "log10_rate_constant_per_s": {"rev-vdW-DF2": [5.2, 6.8, 8.0], "r²SCAN+rVV10": [3.9, 5.7, 7.0], "optB88-vdW": [5.6, 7.1, 8.2], "RPBE": [5.9, 7.4, 8.5], "range": [2.0, 1.7, 1.5], "range_without_RPBE": [1.7, 1.4, 1.2]}}, "backward": {"rev-vdW-DF2_zero_point_change_to_the_top_eV": 0.02, "rev-vdW-DF2_prefactor_over_the_top_at_300_°C_per_s": "2.9e+12", "log10_rate_constant_per_s": {"rev-vdW-DF2": [-2.9, -0.2, 1.7], "r²SCAN+rVV10": [-3.7, -0.8, 1.2], "optB88-vdW": [-2.0, 0.5, 2.4], "RPBE": [-8.8, -5.0, -2.4], "range": [6.8, 5.5, 4.8], "range_without_RPBE": [1.7, 1.3, 1.2]}}}, "in_rev-vdW-DF2": {"apart": {"Co(CH3CH(CH2)NC(CH3)NCH(CH3)CH3)(iPr-amd)*": "Co to 2 Co and 2 Si; C to 1 Si; N to 1 Co (×2); H to 1 Co (×2); N to 1 Si", "Co(iPr-amd)*": "Co to 3 Co and 2 Si; N to 1 Co; N to 1 Si", "CH3CH(CH2)NC(CH3)NCH(CH3)CH3*": "C to 1 Si; N to 1 Co; N to 1 Si"}, "along_the_path": {"before": {"eV_against_the_top_on_the_structures_mesh": 0.0, "parting_Co1–N17_Å": 2.43, "bonded": "Co to 3 Co and 2 Si; C to 1 Co; N to 1 Si; N to 1 Co (×2); H to 1 Co"}, "top": {"eV_against_the_top_on_the_structures_mesh": 0.0, "parting_Co1–N17_Å": 2.43, "bonded": "Co to 3 Co and 2 Si; C to 1 Co; N to 1 Si; N to 1 Co (×2); H to 1 Co"}, "after": {"eV_against_the_top_on_the_structures_mesh": -0.03, "parting_Co1–N17_Å": 3.06, "bonded": "Co to 3 Co and 2 Si; C to 1 Co; N to 1 Si; N to 1 Co (×2)"}}, "at_the_top": {"bonds_to_the_slab_Å": {"Co1–Si(s)": [2.28, 2.29], "Co1–Co(s)": [2.49, 2.73, 2.78], "C2–Co(s)": [2.07], "N11–Si(s)": [1.89], "N17–Co(s)": [1.97], "H42–Co(s)": [1.83], "N44–Co(s)": [1.97]}, "own_bonds_Å": {"C2–C5": 1.52, "C5–C7": 1.53, "C5–N11": 1.49, "N11–C12": 1.34, "C12–C13": 1.51, "C12–N17": 1.35, "N17–C18": 1.51, "C18–C20": 1.53, "C18–C24": 1.53, "C28–C32": 1.51, "Co1–N33": 2.16, "C32–N33": 1.3, "N33–C34": 1.48, "C34–C36": 1.53, "C34–C40": 1.53, "Co1–N44": 2.09, "C32–N44": 1.41, "N44–C45": 1.5, "C45–C47": 1.53, "C45–C51": 1.54}, "bader_charge_e": -1.12, "bader_charges_e": {"Co1": 0.33, "C2": -0.21, "C5": 0.34, "C7": 0.01, "N11": -1.35, "C12": 0.98, "C13": 0.02, "N17": -1.07, "C18": 0.3, "C20": 0.01, "C24": 0.01, "C28": -0.0, "C32": 0.95, "N33": -1.12, "C34": 0.35, "C36": 0.02, "C40": -0.03, "N44": -1.03, "C45": 0.32, "C47": 0.02, "C51": 0.01}, "work_function_eV": {"clean": 4.79, "with_it": 3.35}, "d_band_centre_of_the_bonded_atoms_when_clean_eV": -1.11, "moment_of_the_cell_μB": 1.35, "largest_move_of_a_slab_atom_Å": 0.28, "wavenumbers_cm-1": "29 63 70 77 82 85 96 104 116 122 129 143 148 150 158 164 174 179 186 190 196 202 205 223 234 246 256 266 268 278 288 296 301 321 340 359 370 383 386 403 411 431 435 442 455 479 514 521 525 570 596 599 664 684 706 776 777 794 833 859 875 896 901 910 912 915 920 942 946 959 965 988 997 1004 1004 1020 1047 1077 1085 1098 1106 1111 1114 1126 1133 1141 1150 1157 1186 1230 1257 1260 1286 1287 1292 1303 1319 1320 1338 1343 1343 1344 1350 1353 1362 1364 1365 1390 1393 1401 1410 1413 1419 1421 1427 1430 1432 1435 1436 1440 1441 1444 1452 1453 1462 1464 1482 1508 1555 2594 2851 2878 2883 2919 2922 2925 2927 2928 2932 2934 2937 2942 2948 2964 2982 2986 2988 2993 2994 2995 2997 2997 3006 3007 3028 3034 3037 3047 3050 3051 3056 3093", "structure_Å": "Co1 0.00 0.00 1.34; C2 -3.17 4.58 1.90; H3 -3.76 5.39 2.36; H4 -3.85 3.71 1.84; C5 -2.00 4.27 2.81; H6 -2.40 3.83 3.75; C7 -1.26 5.58 3.13; H8 -1.97 6.30 3.57; H9 -0.42 5.46 3.83; H10 -0.88 6.00 2.19; N11 -1.13 3.28 2.15; C12 -0.04 2.81 2.78; C13 0.11 3.05 4.27; H14 0.56 2.18 4.75; H15 -0.86 3.24 4.74; H16 0.76 3.91 4.46; N17 0.89 2.13 2.09; C18 2.28 2.01 2.68; H19 2.84 1.57 1.85; C20 2.43 1.03 3.85; H21 2.42 1.52 4.84; H22 1.64 0.27 3.83; H23 3.40 0.51 3.76; C24 2.94 3.35 2.98; H25 2.73 4.09 2.20; H26 2.66 3.77 3.96; H27 4.04 3.20 3.01; C28 -2.00 -2.82 3.46; H29 -2.91 -3.05 2.88; H30 -1.44 -3.75 3.61; H31 -2.32 -2.46 4.46; C32 -1.20 -1.77 2.75; N33 0.10 -1.69 2.68; C34 0.94 -2.75 3.30; H35 0.50 -2.98 4.29; C36 2.38 -2.28 3.51; H37 2.46 -1.58 4.34; H38 2.77 -1.81 2.60; H39 3.01 -3.15 3.74; C40 0.95 -4.05 2.49; H41 -0.05 -4.42 2.23; H42 1.62 -3.89 1.59; H43 1.47 -4.85 3.06; N44 -1.83 -0.71 2.07; C45 -2.74 0.13 2.89; H46 -2.89 1.04 2.28; C47 -2.08 0.53 4.21; H48 -2.62 1.38 4.66; H49 -2.10 -0.29 4.95; H50 -1.04 0.82 4.05; C51 -4.13 -0.47 3.17; H52 -4.11 -1.19 4.01; H53 -4.83 0.34 3.44; H54 -4.54 -0.99 2.30; Co(s) 0.23 -1.64 -0.89; Si(s) -0.81 0.62 -0.70; Si(s) 1.87 -0.15 0.03; Co(s) 0.82 2.02 0.13; Co(s) -2.23 -1.05 0.17; Co(s) -2.41 5.21 0.08; Si(s) -1.28 3.17 0.27; Co(s) 0.81 -4.20 -0.03"}}, "notes": ["Another path has a saddle in rev-vdW-DF2, at +0.61 eV from this top."], "doubts": ["Some of these results are doubtful; see the notes after them."], "notes_on_the_results": {"doubts": ["Co(CH3CH(CH2)NC(CH3)NCH(CH3)CH3)(iPr-amd)* has a moment, but r²SCAN+rVV10 would make the whole slab a magnet. So that method ran without spin, and its energy includes rev-vdW-DF2's change with spin, of -0.00 eV.", "Co(iPr-amd)* has a moment, but r²SCAN+rVV10 would make the whole slab a magnet. So that method ran without spin, and its energy includes rev-vdW-DF2's change with spin, of -0.00 eV.", "The top has a moment, but r²SCAN+rVV10 would make the whole slab a magnet. So that method ran without spin, and its energy includes rev-vdW-DF2's change with spin, of -0.10 eV."]}, "run_times": ["a search for a fragment's poses with the learned potential PET-MAD (182 atoms): 2,409 s on 16 vCPUs (Intel Xeon).", "a search for a step's saddles with the learned potential PET-MAD, 2 runs (182 atoms): 3,372 to 4,138 s each on 16 vCPUs (AMD EPYC, Intel Xeon).", "rev-vdW-DF2 search for a saddle and its ends in our DFT code, with the learned potential PET-MAD choosing the steps, 3 runs (182 atoms): 2,391 to 8,672 s each on 16 vCPUs (AMD EPYC).", "rev-vdW-DF2 relaxation of a slab in our DFT code (128 atoms): 64 s on 16 vCPUs (AMD EPYC).", "rev-vdW-DF2 single point on a slab in our DFT code, with a search for lower electronic states, 4 runs (128 to 182 atoms): 39 to 1,338 s each on 16 vCPUs (AMD EPYC).", "r²SCAN+rVV10 single point on a slab in our DFT code, with a search for lower electronic states, 2 runs (128 to 182 atoms): 226 to 360 s each on 16 vCPUs (AMD EPYC).", "optB88-vdW single point on a slab in our DFT code, with a search for lower electronic states, 2 runs (128 to 182 atoms): 64 to 890 s each on 16 vCPUs (AMD EPYC, Intel Xeon).", "RPBE single point on a slab in our DFT code, with a search for lower electronic states, 2 runs (128 to 182 atoms): 42 to 680 s each on 16 vCPUs (AMD EPYC, Intel Xeon).", "searches for saddles and their ends with a learned potential, and not DFT (182 atoms): 53 s on one shared H100.", "rev-vdW-DF2 force constants of an adsorbate by finite differences in our DFT code, 9 runs (182 atoms): 2,076 to 8,599 s each on 16 vCPUs (AMD EPYC, Intel Xeon)."]}